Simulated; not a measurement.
{"formula": "CsNaTe", "space_group": "P4/nmm", "property": "phonon spectrum", "method": {"name": "harmonic phonons by finite displacements in r²SCAN+rVV10", "program": "The DFT code for the forces and phonopy 4.13 for the interpolation, with our own scripts for the force constants and sums", "known_error": "In our tests of r²SCAN on insulators without moments, the highest optical frequency at Γ, without any longitudinal shift, was typically 1.3% from the measured one (91 crystals) and the entropy at 298 K 1.2% (62), with nine in ten within about 6 and 4%, but one soft polar mode was 30% too low."}, "notes": ["The force constants are from frozen waves at 10 distinct wavevectors, on a superlattice that is at least 21 Å across.", "The LO–TO splitting is from Born charges and ε∞ found by perturbation theory with r²SCAN.", "The optical frequencies at Γ are without the shift of the longitudinal modes.", "The sums over the modes are given whether or not the crystal survives to each temperature, and leave out anharmonicity and thermal expansion.", "An instability between the calculated wavevectors could be missed, as could a weak one to a uniform strain.", "The Debye temperature is that of a Debye spectrum with the same mean frequency, and can lie far from the usual one, which rests on the sound waves.", "The dispersion's lines are in the reciprocal axes of the conventional cell, and run from Γ up to the wave that doubles the primitive cell. A point with * is interpolated, which is least sure for the lowest branches, and can make a real mode imaginary. At ζ = 0 the longitudinal modes have their shift for that direction.", "The values leave out spin–orbit coupling.", "The remaining notes are on the crystal's structure and ground state.", "The gap in r²SCAN+rVV10 is typically 20 to 30% too narrow, by our tests.", "With spin–orbit coupling a gap in r²SCAN+rVV10 is usually too narrow, so it needn't be nearer the real one than the gap without."], "caution": "The crystal's structure or ground state is in some doubt; see the notes after the results.", "structure": {"origin_choice": 2, "cell": {"a": 5.278, "c": 8.508}, "sites": [["Cs", "2c", 0.25, 0.25, 0.3449], ["Na", "2a", 0.75, 0.25, 0], ["Te", "2c", 0.25, 0.25, 0.7998]], "relaxed_in": "r²SCAN+rVV10", "starting_structure": "a calculated one from the Materials Project"}, "values": {"has_imaginary_modes": false, "highest_frequency_cm-1": 188, "optical_frequencies_at_gamma_cm-1": [44, 44, 59, 62, 62, 69, 72, 72, 84, 141, 145, 145, 169, 169, 175], "highest_longitudinal_frequency_at_gamma_cm-1": 187, "frequencies_at_zone_boundary_cm-1": {"Z": [15, 15, 38, 38, 43, 51, 63, 65, 65, 71, 71, 98, 141, 145, 145, 169, 169, 187], "R": [36, 36, 46, 46, 48, 48, 60, 60, 75, 75, 91, 91, 149, 149, 157, 157, 166, 166], "A": [40, 40, 46, 46, 55, 55, 67, 67, 78, 78, 88, 88, 131, 131, 149, 149, 185, 185], "M": [43, 43, 51, 51, 57, 57, 67, 67, 68, 68, 88, 88, 131, 131, 148, 148, 188, 188], "X": [46, 46, 49, 49, 50, 50, 60, 60, 67, 67, 89, 89, 149, 149, 157, 157, 167, 167]}, "dispersion_cm-1": {"(ζ, 0, 0)": {"ζ = 0": [0, 0, 0, 44, 44, 59, 61, 69, 72, 72, 72, 84, 141, 145, 169, 169, 171, 175], "ζ = 1/8*": [10, 14, 22, 45, 46, 57, 61, 69, 71, 72, 75, 85, 141, 146, 166, 168, 170, 175], "ζ = 1/4*": [23, 28, 41, 47, 48, 53, 60, 68, 69, 70, 80, 87, 142, 149, 160, 166, 168, 173], "ζ = 3/8*": [37, 39, 48, 49, 50, 54, 60, 63, 64, 70, 86, 88, 145, 153, 154, 162, 166, 170], "ζ = 1/2": [46, 46, 49, 49, 50, 50, 60, 60, 67, 67, 89, 89, 149, 149, 157, 157, 167, 167]}, "(ζ, ζ, 0)": {"ζ = 0": [0, 0, 0, 44, 44, 59, 61, 69, 72, 72, 72, 84, 141, 145, 169, 169, 171, 175], "ζ = 1/8*": [15, 19, 31, 46, 47, 55, 61, 70, 71, 73, 74, 85, 139, 145, 164, 166, 172, 175], "ζ = 1/4": [32, 33, 46, 51, 52, 54, 62, 67, 68, 76, 79, 86, 137, 146, 152, 157, 178, 179], "ζ = 3/8*": [41, 43, 48, 51, 56, 58, 65, 65, 68, 74, 85, 87, 133, 138, 147, 151, 185, 185], "ζ = 1/2": [43, 43, 51, 51, 57, 57, 67, 67, 68, 68, 88, 88, 131, 131, 148, 148, 188, 188]}, "(0, 0, ζ)": {"ζ = 0": [0, 0, 0, 44, 44, 59, 61, 61, 72, 72, 84, 88, 141, 145, 145, 169, 169, 187], "ζ = 1/8*": [5, 5, 12, 43, 43, 59, 62, 62, 72, 72, 79, 92, 141, 145, 145, 169, 169, 187], "ζ = 1/4*": [10, 10, 24, 41, 41, 58, 63, 63, 72, 72, 72, 95, 141, 145, 145, 169, 169, 187], "ζ = 3/8*": [14, 14, 36, 39, 39, 56, 64, 64, 66, 71, 71, 97, 141, 145, 145, 169, 169, 187], "ζ = 1/2": [15, 15, 38, 38, 43, 51, 63, 65, 65, 71, 71, 98, 141, 145, 145, 169, 169, 187]}}, "density_of_states": {"bin_width_cm-1": 10, "percent_of_modes": [0, 1, 2, 6, 16, 9, 14, 9, 8, 1, 0, 0, 0, 4, 9, 6, 6, 5, 3]}, "mean_frequency_cm-1": 92, "mean_frequency_by_element_cm-1": {"Cs": 51, "Na": 151, "Te": 73}, "debye_temperature_of_the_mean_frequency_K": 176, "widest_gap_cm-1": 33, "branch_groups": [{"branches": 12, "range_cm-1": [0, 98], "kinetic_energy_percent": {"Cs": 50, "Te": 47}}, {"branches": 6, "range_cm-1": [131, 188], "kinetic_energy_percent": {"Na": 93}}], "zero_point_energy_meV_per_atom": 17.1, "vibrational_free_energy_meV_per_atom": {"50 K": 15, "100 K": 5, "200 K": -28, "298 K": -74, "600 K": -259, "1000 K": -564}, "vibrational_entropy_J_per_K_mol_atoms": {"50 K": 11.3, "100 K": 24.0, "200 K": 39.8, "298 K": 49.4, "600 K": 66.7, "1000 K": 79.4}, "isochoric_heat_capacity_J_per_K_mol_atoms": {"50 K": 15.0, "100 K": 21.1, "200 K": 23.8, "298 K": 24.4, "600 K": 24.8, "1000 K": 24.9}, "isochoric_specific_heat_at_298_K_J_per_g_K": 0.259, "mean_on_site_force_constant_N_per_m": {"Cs": 23, "Na": 32, "Te": 46}, "rms_displacement_along_one_axis_at_298_K_Å": {"Cs": 0.17, "Na": 0.16, "Te": 0.142}, "rms_displacement_along_one_axis_at_0_K_Å": {"Cs": 0.052, "Na": 0.074, "Te": 0.046}, "rms_displacement_by_axis_at_298_K_Å": {"Cs": {"c": 0.173, "perpendicular to c": 0.169}, "Na": {"c": 0.166, "perpendicular to c": 0.156}, "Te": {"c": 0.153, "perpendicular to c": 0.137}}}, "ground_state": {"method": "r²SCAN+rVV10", "program": "dft", "energy_above_hull_meV_per_atom": 0, "magnetic_order": "none"}, "notes_on_the_results": {"notes": ["The zone's boundary is listed only where a wave doubles the cell. The softest mode there has 52% of its kinetic energy on Te and 39% on Cs, and moves the atoms mostly perpendicular to c.", "The remaining notes are on the crystal's structure and ground state.", "Learned potentials relaxed some other structures of this formula and put them higher, and DFT didn't calculate them, so one may still be lower."]}, "run_times": {"this_property": ["r²SCAN+rVV10 single point, 7 runs (6 atoms, 128 k-points): 9 to 31 s each on 4 vCPUs (AMD EPYC), summing to 2.5 min.", "r²SCAN+rVV10 single point, 30 runs: from 13 s (12 atoms, 64 k-points) to 34 s (24 atoms, 32 k-points) on 16 vCPUs, summing to 12 min.", "r²SCAN DFPT permittivity and Born charges with their ground state (6 atoms, 64 k-points, further k-points of its own for the field's response): 21 s on 4 vCPUs (AMD EPYC).", "phonopy, phonon spectrum and thermal properties from given force constants (6 atoms): 2 s on 4 vCPUs (AMD EPYC).", "phonopy, phonon density of states from given force constants (6 atoms): 2 s on 4 vCPUs (AMD EPYC).", "phonopy, phonon dispersion from given force constants (6 atoms): 2 s on 4 vCPUs (AMD EPYC).", "Together these used 3.4 vCPU-hours."]}}